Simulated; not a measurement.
{"formula": "Tb2O3", "space_group": "Ia-3", "property": "Bader charges", "method": {"name": "r²SCAN, with Bader's analysis of the density", "program": "our DFT code", "known_error": "In our tests on ten compounds of lanthanides with 4f in the core, our DFT code's charge on the lanthanide was 0.03 to 0.08 e higher than VASP's, and no other element's differed by more."}, "notes": ["A Bader charge is not an oxidation state: in a salt it's usually smaller, and in an alloy it also counts how the atoms share the space.", "Our own script averages the atoms' charges, and gives any maximum of the density on a bond between two like atoms of a non-metal or metalloid to those atoms.", "The remaining notes are on the crystal's structure and ground state.", "Tb is calculated as trivalent, with its 4f electrons held in the core, so their moment and levels are left out. Its PAW file is pslibrary's, regenerated with an added f projector that was set by agreement with VASP.", "Tb's filled 4f level can really lie above the anions' bands, and narrow the gap greatly.", "The gap in r²SCAN is usually too narrow, unless a real 4f level lies inside it."], "caution": "The crystal's structure or ground state is in some doubt; see the notes after the results.", "values": {"mean_charges_e": {"Tb": 2.16, "O": -1.44}, "mean_basin_volumes_Å3": {"Tb": 14.5, "O": 15.7}}, "structure": {"cell": {"a": 10.676}, "sites": [["Tb", "8a", 0, 0, 0], ["Tb", "24d", 0.2822, 0, 0.25], ["O", "48e", 0.0989, 0.141, 0.6294]], "relaxed_in": "r²SCAN", "starting_structure": "a calculated one from the Materials Project"}, "ground_state": {"method": "r²SCAN", "program": "our DFT code", "energy_above_hull_meV_per_atom": 0, "magnetic_order_without_4f_moments": "none"}, "notes_on_the_results": {"notes": ["The remaining notes are on the crystal's structure and ground state.", "Only estimates put some other structures of this formula higher, so one may still be lower. They rest partly on a stored DFT result in VASP's r²SCAN+rVV10, shifted by a fit to the scale of our DFT code's r²SCAN, and partly on a structure that a learned potential relaxed, and DFT didn't."]}, "run_times": {"this_property": ["Our DFT code, r²SCAN single point with Bader charges (40 atoms, 4×4×4 k-mesh): 16 s on 16 vCPUs (AMD EPYC)."]}}